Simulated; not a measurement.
{"formula": "AlSb", "space_group": "F-43m", "property": "sound speeds, the Debye temperature, and rough estimates of the thermal conductivity", "method": {"name": "Christoffel's equation for sound, starting from the crystal as relaxed in PBE", "program": "dft", "run_in": "PBE", "by_quantity": ["Debye temperature, longitudinal speed of sound, transverse speed of sound: PBE, from the elastic constants"], "in_general": "The elastic constants, from strained cells in the ground state's own method, give the speeds and the Debye temperature. Cahill's model gives the conductivity of a glass, and Slack's formula a rough one for the crystal, with no scattering calculated and the anharmonicity guessed from Poisson's ratio. In our test on 51 measured crystals, with r²SCAN's elastic constants, Slack's was typically off by a factor of 2.6, either way. The ground state's own program gives the stresses. Our own scripts fit the elastic constants to them, and apply the published formulas."}, "structure": {"cell": {"a": 6.226}, "sites": [["Al", "4a", 0, 0, 0], ["Sb", "4c", 0.25, 0.25, 0.25]], "relaxed_in": "PBE", "starting_structure": "a measured one from the Crystallography Open Database"}, "values": {"longitudinal_sound_speed_of_a_polycrystal_in_km/s": 4.64, "shear_sound_speed_of_a_polycrystal_in_km/s": 2.67, "Debye_mean_of_the_sound_speeds_in_km/s": 2.94, "highest_sound_speed_in_any_direction_in_km/s": 4.9, "lowest_sound_speed_in_any_direction_in_km/s": 2.24, "acoustic_impedance_of_a_polycrystal_in_MRayl": 19.0, "Debye_temperature_from_the_elastic_constants_in_K": 281, "least_lattice_thermal_conductivity_at_300_K_by_Cahill's_model_in_W/(m_K)": 0.54, "lattice_thermal_conductivity_at_300_K_by_Slack's_formula_in_W/(m_K)": 15.0}, "notes_on_the_results": {"notes": ["Sound, from the elastic constants by the DFT code's PBE: in a polycrystal 4.64 km/s lengthwise and 2.67 in shear, from a bulk modulus of 49.3 GPa, a shear modulus of 29.1 GPa and a density of 4.09 g/cm³. Its acoustic impedance is 19.0 MRayl.", "The three waves' speeds in km/s are 4.33, 3.00 and 3.00 along a. Over all directions they range from 2.24 to 4.90.", "Debye temperature: 281 K, from a mean speed of 2.94 km/s, which is over the single crystal's directions and weights the slowest waves most.", "Cahill's model gives 0.54 W/(m K) at 300 K for the conductivity that its lattice would have as a glass, which is roughly the least that it could have.", "Slack's formula gives 15 W/(m K) at 300 K, for 2 atoms in the primitive cell and a Grüneisen parameter of 1.52, which is only guessed from Poisson's ratio, 0.25. No scattering of phonons was calculated."]}, "run_times": {"this_calculation": ["PBE relaxation in a fixed cell for the elastic constants, 2 runs (2 atoms, 7×7×7 k-mesh, 3 steps): 3 to 4 s each on 4 vCPUs (Intel Xeon)."]}}